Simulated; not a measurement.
{"formula": "Au4GaSb", "space_group": "P-1", "property": "orbital make-up of the electronic states", "method": {"name": "r²SCAN, with Löwdin's projections of the states", "program": "our DFT code", "known_error": "In our tests on 61 crystals, our DFT code and VASP agreed within 0.05 eV on a centre and 1 point on a share nine times in ten, but another choice of orbitals often changes a share by 10 to 60% of itself, and typically moves a centre by 0.1 eV, or by 0.3 for an early metal's d and 0.7 for a metal's p."}, "notes": ["Our DFT code projects the states on free atoms' orbitals, made orthogonal by Löwdin's method, and our own script averages over energy, so counts and shares are approximate.", "A shell's centre is the mean energy of the middle 80% of its filled states, over all its element's atoms, and its marks are the means around their 10% and 90% points. Its count includes its share of the bonds, so a formally empty shell has one too.", "Energies are from the Fermi level, and states are counted down to −12 eV, or −17 for Ga 4s, Ga 4p, Sb 5s and Sb 5p. A shell may have gaps between its marks, so its centre is a mean and needn't be a level. Weight in a distant band can pull a mark far out, and the centre too.", "Densities of states are of both spins, and are converged to about 5%, except beside narrow peaks and in dips. Those at the Fermi level are averaged over about 0.1 eV, so beside a steep edge they take in its tail.", "The rest of the states lies in shells that aren't named, such as most elements' outer s, or in no orbital, as between the atoms. Most metals' empty p shells aren't projected on, so their neighbours' counts and shares take in part of that weight.", "These states are calculated without spin–orbit coupling, which would split Au 5d and Sb 5p."], "structure": {"cell": {"a": 4.054, "b": 4.236, "c": 7.433, "alpha": 103.91, "beta": 90.81, "gamma": 105.52}, "sites": [["Au", "2i", 0.2847, 0.4737, 0.8496], ["Au", "2i", 0.3531, 0.024, 0.316], ["Ga", "1a", 0, 0, 0], ["Sb", "1g", 0, 0.5, 0.5]], "relaxed_in": "r²SCAN", "starting_structure": "a calculated one from the Alexandria database"}, "values": {"filled_shells": {"Au 5d": {"electrons_per_atom": 9.7, "centre_eV": -4.68, "lower_mark_eV": -6.2, "upper_mark_eV": -3.1}, "Ga 4s": {"electrons_per_atom": 1.5, "centre_eV": -6.35, "lower_mark_eV": -9.0, "upper_mark_eV": -1.0}, "Ga 4p": {"electrons_per_atom": 2.2, "centre_eV": -4.13, "lower_mark_eV": -7.3, "upper_mark_eV": -0.7}, "Sb 5s": {"electrons_per_atom": 1.9, "centre_eV": -9.36, "lower_mark_eV": -11.3, "upper_mark_eV": -2.2}, "Sb 5p": {"electrons_per_atom": 3.4, "centre_eV": -3.97, "lower_mark_eV": -7.0, "upper_mark_eV": -0.6}}, "states_at_the_fermi_level_per_eV_per_atom": 0.35, "mean_states_per_eV_per_atom_in_ranges_from_the_fermi_level": {"−1.5 to 0 eV": 0.34, "−0.3 to 0 eV": 0.36, "0 to 0.3 eV": 0.33, "0 to 1.5 eV": 0.36}, "shares_at_the_fermi_level_percent": {"Sb 5p": 26, "Au 5d": 19, "Ga 4p": 17, "Ga 4s": 6, "Sb 5s": 2, "the rest": 30}, "states_at_the_fermi_level_per_eV_per_atom_of_its_element": {"Au 5d": 0.097, "Ga 4s": 0.13, "Ga 4p": 0.34, "Sb 5s": 0.05, "Sb 5p": 0.54}}, "ground_state": {"method": "r²SCAN", "program": "our DFT code", "energy_above_hull_meV_per_atom": 81, "magnetic_order": "none"}, "notes_on_the_results": {"notes": ["Within 1.5 eV of the Fermi level the density of states, per eV and atom and averaged over about 0.1 eV, is highest (0.40) at +0.65 eV. Within 1.5 eV of the Fermi level it is lowest (0.31) at −0.85 eV."]}, "run_times": {"this_property": ["Our DFT code, r²SCAN single point with density of states (6 atoms, 405 k-points, 2,601-point k-mesh for the density of states): 65 s on 16 vCPUs (Intel Xeon)."]}}